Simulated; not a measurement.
{"formula": "Ti5NbCo6", "space_group": "Immm", "property": "magnetic ground state among collinear orders", "method": {"name": "r²SCAN", "program": "dft", "known_error": "On metals of V to Ni other than oxides and halides in our tests, it told rightly whether a magnet has a net moment or is an antiferromagnet in 82 of 96, made strong magnets' net moments 14% too large on average, and gave moments to 13 of 22 that have no magnetic order. Its competing phases and elements may have used any of our builds. Put on one zero, their energies agreed within 0.13 meV per atom in nine of ten, but about one magnetic run in fifty ended in another state."}, "notes": ["The moments are spins alone, and a site's is that within a sphere whose radius is about 0.4 of its atom's shortest bond.", "A label such as Ti1 counts that element's sites, in the structure's order.", "The polarisation is averaged over about 0.1 eV.", "Moments that are too large can reverse the polarisation's sign, as they do in iron.", "r²SCAN puts the magnetic metals Cr, Fe and Co too low in energy beside many of their compounds, so one that has been made can seem unstable, most of all where that element is among its competing phases.", "In our tests r²SCAN made most magnetic metals' net moments too large, a few by over half. A weak moment can be several times too large, and even a large one may not be real."], "caution": "Some of these results are doubtful; see the notes after them.", "structure": {"cell": {"a": 4.242, "b": 6.022, "c": 12.732}, "sites": [["Ti", "2a", 0, 0, 0], ["Ti", "4i", 0, 0, 0.3337], ["Ti", "4j", 0.5, 0, 0.1673], ["Nb", "2d", 0.5, 0, 0.5], ["Co", "4h", 0, 0.2575, 0.5], ["Co", "8l", 0, 0.2467, 0.1686]], "relaxed_in": "r²SCAN", "starting_structure": "a calculated one from the Alexandria database"}, "values": {"magnetic_order": "ferromagnetic", "kind_of_order_is_decided_in_this_method": true, "net_moment_μB_per_formula_unit": 6.56, "magnetisation_T": 0.47, "site_moments_μB": {"Ti1": -0.21, "Ti2": -0.16, "Ti3": -0.28, "Nb": 0.2, "Co1": 1.47, "Co2": 1.43}, "spin_polarisation_at_fermi_level_percent": 71, "list_of_orders": [{"order": "parallel spins", "energy_meV_per_magnetic_atom": 0}, {"order": "spins opposed in none of the Co1–Co1 pairs at 2.92 Å, 2/3 of the Co2–Co2 pairs at 2.97 Å, none of the Co1–Co2 pairs at 3.02 Å and 1/3 at 4.22 Å", "energy_meV_per_magnetic_atom": 46}, {"order": "spins opposed in none of the Co1–Co1 pairs at 2.92 Å, 1/3 of the Co2–Co2 pairs at 2.97 Å, half of the Co1–Co2 pairs at 3.02 Å and 1/3 at 4.22 Å", "energy_meV_per_magnetic_atom": 74}, {"order": "spins opposed in all of the Co1–Co1 pairs at 2.92 Å, 1/3 of the Co2–Co2 pairs at 2.97 Å, none of the Co1–Co2 pairs at 3.02 Å and 2/3 at 4.22 Å", "energy_meV_per_magnetic_atom": 82}]}, "ground_state": {"method": "r²SCAN", "program": "dft", "energy_above_hull_meV_per_atom": 11}, "notes_on_the_results": {"notes": ["By their coarse meshes of k-points, the list's energies can be several meV off.", "The opposed moments on Ti are too small to count in the order's name, and over 0.5 μB they would make it ferrimagnetic.", "This is the lowest state found from 23 collinear starts. The list's distances and energies, per Co, are from rougher runs with fewer k-points, on the structure relaxed from parallel spins. With the two compared states relaxed and with the full k-points, the best other state of short period (spins opposed in none of the Co1–Co1 pairs at 2.92 Å, 1/3 of Co2–Co2 at 2.97 Å, half of Co1–Co2 at 3.02 Å and 2/3 at 4.22 Å) lies 75 meV per Co higher. An order that turns over less often, as with two layers up and two down, or unevenly, as with one spin in four, lies closer to parallel spins, at +39 meV per Co with the full k-points, but isn't counted as the best other state. The list leaves out further states, from +79 up."]}}